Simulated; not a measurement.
{"formula": "YScO2(O2)", "space_group": "Cm", "property": "relaxed structure and formation energy", "method": {"name": "r²SCAN", "program": "our DFT code", "known_error": "On oxides and halides in our tests, it missed measured formation enthalpies by 0.07 eV per atom and volumes by 1% on average. Its competing phases and elements may have used one too. Put on one zero, their energies agreed within 0.13 meV per atom in nine of ten, but about one magnetic run in fifty ended in another state."}, "notes": ["A learned potential took the relaxation's first steps, and DFT finished it. No distortion of lower symmetry was looked for, except any that an order of spins or orbitals brings, so the crystal may be unstable against one.", "The hull is built from a list of measured and predicted phases of these elements, in the same method. Most of those were relaxed by a learned potential and then loosely by DFT, which in a few left the potential's cell as it was.", "In our tests the cohesive energies of 22 transition metals missed by 0.4 eV per atom on average, and a compound carries its elements' errors in proportion.", "A label such as O1 counts that element's sites, in the structure's order.", "The formation energy is relative to hcp Y (ferromagnetic in r²SCAN, unlike the real metal; the moments lower it by about 40 meV per atom), hcp Sc (ferromagnetic in r²SCAN, unlike the real metal; the moments lower it by about 40 meV per atom) and O₂ molecules.", "Our list of phases has no other structure of this formula, so none was compared.", "The gap in r²SCAN is typically 20 to 30% too narrow, by our tests."], "structure": {"cell": {"a": 6.687, "b": 3.558, "c": 5.945, "beta": 96.06}, "sites": [["Y", "2a", 0, 0, 0], ["Sc", "2a", 0.3608, 0, 0.4551], ["O", "2a", 0.038, 0, 0.3874], ["O", "2a", 0.3278, 0, 0.0969], ["O", "2a", 0.5855, 0, 0.7637], ["O", "2a", 0.7762, 0, 0.6639]], "relaxed_in": "r²SCAN", "before_relaxation": {"source": "a calculated one from the Alexandria database", "space_group": "Cm", "cell": {"a": 6.76, "b": 3.59, "c": 5.992, "beta": 95.78}, "sites": [["Y", "2a", 0, 0, 0], ["Sc", "2a", 0.3582, 0, 0.4543], ["O", "2a", 0.0362, 0, 0.3867], ["O", "2a", 0.3268, 0, 0.0968], ["O", "2a", 0.5823, 0, 0.7619], ["O", "2a", 0.7753, 0, 0.6641]]}}, "values": {"formation_energy_eV_per_atom": -3.152, "energy_above_hull_meV_per_atom": 76, "cohesive_energy_eV_per_atom": 6.4, "band_gap_eV": 4.1, "gap_is_direct": false, "least_direct_gap_eV": 4.16, "density_g_per_cm3": 4.67, "volume_Å3_per_atom": 11.72, "magnetic_order": "none", "dimensions_of_bonding": 3, "is_polar": true, "nearest_neighbours_Å": {"O–O": 1.46, "Sc–O": 2.12, "Y–O": 2.21}, "neighbours": {"Y": "7 O at 2.21 to 2.37 Å [1 more O at 2.97 Å]", "Sc": "7 O at 2.12 to 2.27 Å [1 more O at 2.92 Å]", "O1": "3 Sc (1 at 2.15 and 2 at 2.20 Å) and 1 Y at 2.29 Å", "O2": "1 Sc at 2.12 Å and 3 Y (1 at 2.21 and 2 at 2.23 Å)", "O3": "1 O at 1.46 Å, 1 Sc at 2.25 Å and 2 Y at 2.37 Å", "O4": "1 O at 1.46 Å, 2 Sc at 2.27 Å and 1 Y at 2.37 Å"}, "shortest_distances_of_other_pairs_Å": {"Y–Sc": 3.43, "Y–Y": 3.56, "Sc–Sc": 3.56}, "lowest_mixture_of_other_formulas": [{"formula": "Y3ScO6", "space_group": "R-3", "share_of_atoms": 0.556, "formation_energy_eV_per_atom": -3.873, "structure_is_by_analogy": true}, {"formula": "Sc2O3", "space_group": "Ia-3", "share_of_atoms": 0.278, "formation_energy_eV_per_atom": -3.857, "structure_is_from": "the Materials Project"}, {"formula": "O2", "space_group": "C2/m", "share_of_atoms": 0.167, "formation_energy_eV_per_atom": -0.028, "structure_is_from": "the Materials Project"}], "energy_above_that_mixture_meV_per_atom": 76}, "repeats": [{"of": "relaxation and ground state", "report": ["VASP relaxed YScO₂(O₂) again in r²SCAN, from our DFT code's structure but with its own starting spins, with VASP's own PAW files and energies of the elements. Our DFT code's values are in brackets.", "It has space group Cm, with a = 6.686 Å (6.687 Å), b = 3.560 Å (3.558 Å), c = 5.946 Å (5.945 Å), β = 96.06° (96.06°), and no atom shifted by more than 0.004 Å within the cell.", "Formation energy: −3.157 eV per atom (−3.152).", "Volume: 11.73 Å³ per atom (11.72).", "Gap: 4.11 eV (4.10)."], "run_times": {"this_calculation": ["The learned potential PET-OMat, finite-difference Hessian to precondition DFT's relaxation (6 atoms): 10 s on 4 vCPUs (AMD EPYC)."]}}], "notes_on_the_results": {"notes": ["No moments survive from a start with parallel spins.", "The band gap is indirect, from a point near k = (0.92, 0, 0.21) to a point near k = (1.02, 0.22, −0.29). The least direct gap lies at a point near k = (0.97, 0, 0.15). Here k is in the reciprocal axes of the conventional cell."]}, "run_times": {"relaxation_and_ground_state": ["The learned potential PET-MAD, first guess at the structure, which DFT may not use (6 atoms): 14 s on 4 vCPUs (Intel Xeon).", "Our DFT code, r²SCAN single point, 2 runs (6 atoms): 9 s (128 k-points, spin-polarised) and 10 s (605 k-points) on 4 vCPUs (Intel Xeon 6975P-C).", "Our DFT code, r²SCAN relaxation (6 atoms, 128 k-points, 7 steps): 6 s on 4 vCPUs (Intel Xeon 6975P-C).", "Our DFT code, r²SCAN single point with band energies, 3 runs (6 atoms, 128 k-points): from 5 s (bands at 15 k-points) to 12 s (bands at 221 k-points) on 4 vCPUs (AMD EPYC), summing to 23 s.", "Together these used 4.1 vCPU-minutes."]}}